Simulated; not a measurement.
{"formula": "CuFe2Rh3S8", "space_group": "R3m", "property": "magnetic ordering temperature, exchange couplings and magnons", "method": {"name": "r²SCAN linear response, with a classical Monte Carlo", "program": "The DFT code and UppASD 6.0.2", "known_error": "On insulators it came within a fifth of the measured ordering temperature for 10 of 16 in our first test, but within a quarter for only 3 of 11 in a second, where it gave 0.5 to 5 times the measured one."}, "notes": ["The spins are turned slightly, with all the electrons free to relax, and the energy is mapped on E = −Σ J e·e over pairs of unit vectors, so a positive J favours parallel spins.", "The response is on a k-mesh of 125 points, with 152 empty bands and a smearing of 0.05 eV.", "The Curie–Weiss temperature is much rougher than an ordering temperature, and can have the wrong sign where couplings compete.", "A coupling's neighbours are the number of such pairs that an atom of its first site has, on average.", "With the same couplings, quantum spins S would have mean-field and Curie–Weiss temperatures (S + 1)/S times as large as these classical ones.", "For Cr, Mn, Fe and Ni, r²SCAN's couplings are about 1.1 to 1.7 times too strong (judging by Alaei et al., arXiv:2504.15764). Classical spins order too low, which partly hides that in the temperature.", "An element's sites are numbered as they come in the structure.", "The remaining notes are on the crystal's structure and ground state.", "r²SCAN's large moments can open a gap in a chalcogenide or pnictide of Fe, Co or Ni that is really a metal, as FeSe is, though a real gap may also be over twice as wide.", "r²SCAN can choose the wrong magnetic order, or give one to a crystal that really has none."], "caution": "Some of these results are doubtful; see the notes after them.", "values": {"curie_temperature_K": 441, "mean_field_temperature_K": 726, "curie_weiss_temperature_K": -819, "model_keeps_the_order": true, "magnon_bandwidth_meV": 90, "mean_spins_with_what_they_induce_μB": {"Fe1": 4.27, "Fe2": 4.27}, "chief_couplings": [{"pair": "Fe1–Fe2", "distance_Å": 4.21, "neighbours": 3, "spins": "opposed", "J_meV": -55.8}, {"pair": "Fe1–Fe2", "distance_Å": 6.05, "neighbours": 3, "spins": "opposed", "J_meV": -10.5}, {"pair": "Fe1–Fe1", "distance_Å": 6.88, "neighbours": 6, "spins": "parallel", "J_meV": 3.0}, {"pair": "Fe1–Fe1", "distance_Å": 7.05, "neighbours": 6, "spins": "parallel", "J_meV": -3.8}, {"pair": "Fe2–Fe2", "distance_Å": 6.88, "neighbours": 6, "spins": "parallel", "J_meV": -2.7}]}, "structure": {"cell": {"a": 7.048, "c": 16.638}, "sites": [["Cu", "3a", 0, 0, 0], ["Fe", "3a", 0, 0, 0.2424], ["Fe", "3a", 0, 0, 0.6398], ["Rh", "9b", 0.168, 0.832, 0.4563], ["S", "3a", 0, 0, 0.3821], ["S", "3a", 0, 0, 0.8636], ["S", "9b", 0.1601, 0.8399, 0.7129], ["S", "9b", 0.1785, 0.8215, 0.205]], "relaxed_in": "r²SCAN", "starting_structure": "a calculated one from the Alexandria database"}, "ground_state": {"method": "r²SCAN", "program": "dft", "energy_above_hull_meV_per_atom": 11, "magnetic_order": "ferrimagnetic"}, "notes_on_the_results": {"notes": ["In this calculation it is an insulator, with a gap of 0.35 eV. That is judged on a k-mesh, between whose points so narrow a gap may close.", "All of one atom's couplings add up to: Fe1 +187, Fe2 +188 meV. In such a sum each counts as positive where it favours this order. The model fades them out between 7 and 14 Å, and each sum is of the faded ones, though the chief couplings are given whole. In the model, parallel spins lie 200 meV per spin above this order, with the structure held.", "In the model this order is stable against every small turn, so no spiral, canting or other order lies lower.", "The magnons are from linear spin-wave theory without anisotropy, and long waves travel at 36 km/s in the fastest direction and 27 in the slowest.", "The remaining notes are on the crystal's structure and ground state.", "The crystal's relaxation moved far from the starting structure."]}, "run_times": {"this_property": ["r²SCAN single point (14 atoms, 4×4×4 k-mesh, spin-polarised, light settings): 17 s on 4 vCPUs (AMD EPYC).", "r²SCAN single point with exchange couplings (14 atoms, 5×5×5 k-mesh, spin-polarised): 2.3 min on 16 vCPUs (AMD EPYC).", "UppASD, classical Heisenberg Monte Carlo temperature scan with the model's ground state and spin waves (2 spins and 95 couplings per cell, supercells of some thousands of spins): 19 s on 16 vCPUs (Intel Xeon).", "Together these used 42 vCPU-minutes."]}}